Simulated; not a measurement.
{"formula": "RbK(NO3)2", "space_group": "C2/c", "property": "Bader charges", "method": {"name": "r²SCAN, with Bader's analysis of the density", "program": "our DFT code", "known_error": "In our tests on over 100 crystals, our DFT code's and VASP's mean charges of an element differed by 0.01 e in the median, and by about 0.3 e at most, in perchlorates, where our DFT code's match a calculation with all the electrons."}, "notes": ["A Bader charge is not an oxidation state: in a salt it's usually smaller, and in an alloy it also counts how the atoms share the space.", "Our own script averages the atoms' charges, and gives any maximum of the density on a bond between two like atoms of a non-metal or metalloid to those atoms.", "The remaining notes are on the crystal's structure and ground state.", "The gap in r²SCAN is typically 20 to 30% too narrow, by our tests."], "values": {"mean_charges_e": {"Rb": 0.91, "K": 0.9, "N": 0.88, "O": -0.6}, "mean_basin_volumes_Å3": {"Rb": 26.0, "K": 19.8, "N": 6.1, "O": 17.0}}, "structure": {"cell": {"a": 9.031, "b": 10.976, "c": 7.353, "beta": 110}, "sites": [["Rb", "4e", 0, 0.141, 0.25], ["K", "4e", 0, 0.6033, 0.25], ["N", "8f", 0.2432, 0.3778, 0.2816], ["O", "8f", 0.1162, 0.3787, 0.1414], ["O", "8f", 0.182, 0.2196, 0.6671], ["O", "8f", 0.2062, 0.0255, 0.6271]], "relaxed_in": "r²SCAN", "starting_structure": "a calculated one from the Alexandria database"}, "ground_state": {"method": "r²SCAN", "program": "our DFT code", "energy_above_hull_meV_per_atom": 8, "magnetic_order": "none"}, "notes_on_the_results": {"notes": ["The basins leave out 7% of the cell, where the density is under 0.001 electrons per bohr³."]}, "run_times": {"this_property": ["Our DFT code, r²SCAN single point with Bader charges (20 atoms, 120 k-points): 7 s on 16 vCPUs (AMD EPYC)."]}}